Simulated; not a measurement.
{"formula": "Y2Ni16Ga", "space_group": "R3m", "property": "orbital make-up of the electronic states", "method": {"name": "r²SCAN, with Löwdin's projections of the states", "program": "our DFT code", "known_error": "In our tests on 61 crystals, our DFT code and VASP agreed within 0.05 eV on a centre and 1 point on a share nine times in ten, but another choice of orbitals often changes a share by 10 to 60% of itself, and typically moves a centre by 0.1 eV, or by 0.3 for an early metal's d and 0.7 for a metal's p."}, "notes": ["Our DFT code projects the states on free atoms' orbitals, made orthogonal by Löwdin's method, and our own script averages over energy, so counts and shares are approximate.", "A shell's centre is the mean energy of the middle 80% of its filled states, over all its element's atoms, and its marks are the means around their 10% and 90% points. Its count includes its share of the bonds, so a formally empty shell has one too.", "Energies are from the Fermi level, and states are counted down to −12 eV, or −17 for Y 4d, Ga 4s and Ga 4p. A shell may have gaps between its marks, so its centre is a mean and needn't be a level. Weight in a distant band can pull a mark far out, and the centre too.", "Densities of states are of both spins, and are converged to about 5%, except beside narrow peaks and in dips. Those at the Fermi level are averaged over about 0.1 eV, so beside a steep edge they take in its tail.", "The rest of the states lies in shells that aren't named, such as most elements' outer s, or in no orbital, as between the atoms. Most metals' empty p shells aren't projected on, so their neighbours' counts and shares take in part of that weight.", "The d shell of Y is wide enough to take in part of the neighbours' states, so its weight in the filled states and at the Fermi level can be too high.", "The remaining notes are on the crystal's structure and ground state.", "r²SCAN can give a metal moments that are too large, or that the real one lacks, and can choose the wrong order."], "structure": {"cell": {"a": 8.231, "c": 12.015}, "sites": [["Y", "3a", 0, 0, 0], ["Y", "3a", 0, 0, 0.3129], ["Ni", "3a", 0, 0, 0.5535], ["Ni", "9b", 0.1675, 0.8325, 0.1425], ["Ni", "9b", 0.1671, 0.8329, 0.4872], ["Ni", "9b", 0.166, 0.834, 0.8318], ["Ni", "18c", -0.0001, 0.2961, 0.6531], ["Ga", "3a", 0, 0, 0.7471]], "relaxed_in": "r²SCAN", "starting_structure": "a calculated one from the Alexandria database"}, "values": {"filled_shells": {"Y 4d": {"electrons_per_atom": 2.3, "centre_eV": -2.86, "lower_mark_eV": -5.2, "upper_mark_eV": -0.9}, "Ni 3d": {"electrons_per_atom": 8.8, "centre_eV": -2.08, "lower_mark_eV": -3.9, "upper_mark_eV": -0.6}, "Ga 4s": {"electrons_per_atom": 1.3, "centre_eV": -7.76, "lower_mark_eV": -9.4, "upper_mark_eV": -2.8}, "Ga 4p": {"electrons_per_atom": 2.6, "centre_eV": -4.5, "lower_mark_eV": -7.0, "upper_mark_eV": -1.8}}, "states_at_the_fermi_level_per_eV_per_atom": 1.06, "mean_states_per_eV_per_atom_in_ranges_from_the_fermi_level": {"−1.5 to 0 eV": 1.93, "−0.3 to 0 eV": 1.04, "0 to 0.3 eV": 0.88, "0 to 1.5 eV": 0.61}, "shares_at_the_fermi_level_percent": {"Ni 3d": 87, "Y 4d": 3, "Ga 4p": 1, "Ga 4s": 1, "the rest": 8}, "states_at_the_fermi_level_per_eV_per_atom_of_its_element": {"Y 4d": 0.29, "Ni 3d": 1.1, "Ga 4s": 0.12, "Ga 4p": 0.23}}, "ground_state": {"method": "r²SCAN", "program": "our DFT code", "energy_above_hull_meV_per_atom": 29, "magnetic_order": "ferromagnetic"}, "notes_on_the_results": {"notes": ["Within 1.5 eV of the Fermi level the density of states, per eV and atom and averaged over about 0.1 eV, is highest (2.62) at −1.10 eV. Within 1.5 eV of the Fermi level it is lowest (0.42) at +0.80 eV."]}, "run_times": {"this_property": ["Our DFT code, r²SCAN single point with density of states (19 atoms, 6×6×6 k-mesh, 11×11×11 k-mesh for the density of states, spin-polarised): 3.1 min on 16 vCPUs (AMD EPYC)."]}}